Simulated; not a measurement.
{"step": "cyclo[CH(SiH2)CHCHCHCH]* → (Cp)* + SiH2*", "abbreviations": {"Cp": "cyclopentadienyl, C5H5"}, "face": "IrSi(011)", "about": "Part of a network of reactions for the thermal atomic layer deposition of IrSi on itself. The slab was cut from the crystal at rev-vdW-DF2's lattice (a = 5.556, b = 3.295, c = 6.265 Å), and is 7.4 Å thick, with its lowest 50% of atoms held and Si outermost. In rev-vdW-DF2 it had the lowest surface energy, by only 1 to 3%, of 38 endings of 9 low-index faces that aren't polar, each in its smallest cell, at chemical potentials midway between those of the film's equilibria with its two neighbouring solids. In rev-vdW-DF2's tests of this slab with Cl, CO and an adatom, a finer k-mesh than the energies' moved an energy of adsorption by up to 0.03 eV (1.6%), and more held layers by 0.07 eV (4.1%), where the percentages are of those energies' mean size.", "method": "Plane-wave PAW DFT in our DFT code. rev-vdW-DF2 made the structures and vibrations, from starts that learned potentials proposed, and r²SCAN+rVV10, optB88-vdW and RPBE are single points on those structures. optB88-vdW is close kin to rev-vdW-DF2, so their agreement shows little, and RPBE has no dispersion, so it binds large fragments too weakly. A star marks what is adsorbed. Each fragment is alone in its cell on a clean face, where a film that grows is crowded and rough. Energies are electronic, with no zero-point energy unless they say so. The slab is Ir48Si48, with its lowest 48 atoms held, in a cell of 1.57 nm² by 25 Å, with a dipole correction. Its k-mesh is 2×2 shifted for structures and 2×2 shifted for energies, which are extrapolated from a Gaussian smearing of 0.2 eV. Each energy had a search for lower electronic states. rev-vdW-DF2's also tested for a magnet, and the other methods have spin only where it found one. Wavenumbers are with the slab held still, so by the reduced mass the stretch of a bond to one of its atoms is too low, by up to about half where that atom is much the lighter. Reactants and products are each at their lowest found, and apart, from runs that aren't among those timed here. Atoms count as bonded within 1.22 times the sum of their covalent radii plus 0.1 Å, and hollows of different stacking aren't told apart.", "search": "The learned potential PET-MAD began 18 scans and 40 guesses with the bonds half made, and refined the lowest, which it also tried at 24 other places. Another learned potential climbed from 32 copies of the lowest tops. DFT tried 1 of the lowest paths, and a lower one may exist. Moves between sites and conformers are taken to be faster than the step. One calculator jumped between all these structures, which is the likely cause of any warning on its trajectory's energy.", "known_errors": ["Against 15 barriers of small molecules on Ru, Rh, Ir and NiAl, derived from measurements (three are those of functionals that match molecular beams, one of them RPBE), the mean absolute error was 0.41 eV (46% of the mean size) in rev-vdW-DF2, 0.50 (55%) in r²SCAN+rVV10, 0.35 (39%) in optB88-vdW and 0.16 (18%) in RPBE. On average rev-vdW-DF2 put the 7 from the gas 0.56 eV (77%) too low, the 5 splittings on the surface 0.29 eV (31%) too low and the 3 recombinations 0.28 eV (22%) too high. In rev-vdW-DF2, 29 differences between them of over 0.2 eV (0.87 on average) were 58% off, and 86% had the right sign. So rev-vdW-DF2 missed our pass mark (0.2 eV and 25%, with differences under 50% off and 85% right in sign). RPBE met it. Trends between faces are barely tested. No measured case had a halogen, a precursor or a large ligand, or was on Mo or a silicide.", "A random 162 steps were searched again on PET-MAD alone, about three times as hard and from another seed. In rev-vdW-DF2 its top was over 0.1 eV lower (about 14% of a typical barrier) in 24, and that much higher in 11. Only 10 of the lower ones were converged saddles that lead to the products, and those were at most 0.5 eV lower.", "As a test of the program alone, VASP made r²SCAN+rVV10 single points on the same structures for 1099 steps of smaller fragments without spin. Its barriers differed from our DFT code's by a mean 0.004 eV (0.6% of their mean size), and by at most 0.03."], "outcome": "The top is a saddle that was converged on DFT's forces, with a negative curvature along its mode. DFT relaxations from its two sides gave the structures before and after it. Those could stop at 0.05 eV/Å, so either may be a shelf and no true minimum. The saddle's mode hardly changes the reacting Si–C distance, so it's mainly another motion, such as a turn, a slide or an approach to the slab.", "top_above_the_reactants_eV": {"rev-vdW-DF2": 0.61, "r²SCAN+rVV10": 0.63, "optB88-vdW": 0.61, "RPBE": 0.62, "range": "0.02 eV, 3% of their mean size (0.02 eV without RPBE)"}, "reaction_energy_eV": {"rev-vdW-DF2": 0.32, "r²SCAN+rVV10": 0.3, "optB88-vdW": 0.23, "RPBE": 0.06, "range": "0.26 eV, 114% of their mean size (0.09 eV without RPBE)", "signs": "agree"}, "rates": {"about": "By transition-state theory, at kT/h over the highest in free energy of the top and the two sides, with no tunnelling, diffusion or count of equivalent paths. Where two fragments meet, a constant is per site, and is to be multiplied by both coverages. The adsorbate's atoms vibrate harmonically on a rigid slab, with imaginary modes and those under 50 cm⁻¹ raised to that, which understates the entropy of what is loosely bound.", "°C": [200, 300, 400], "forward": {"rev-vdW-DF2_zero_point_change_to_the_top_eV": 0.0, "rev-vdW-DF2_prefactor_over_the_top_at_300_°C_per_s": "9.8e+12", "log10_rate_constant_per_s": {"rev-vdW-DF2": [6.5, 7.6, 8.5], "r²SCAN+rVV10": [6.3, 7.5, 8.3], "optB88-vdW": [6.5, 7.7, 8.5], "RPBE": [6.3, 7.5, 8.4], "range": [0.2, 0.2, 0.2], "range_without_RPBE": [0.2, 0.2, 0.2]}}, "backward": {"rev-vdW-DF2_zero_point_change_to_the_top_eV": 0.0, "rev-vdW-DF2_prefactor_over_the_top_at_300_°C_per_s": "1.1e+12", "log10_rate_constant_per_s": {"rev-vdW-DF2": [8.9, 9.4, 9.8], "r²SCAN+rVV10": [8.5, 9.1, 9.6], "optB88-vdW": [8.0, 8.7, 9.2], "RPBE": [6.0, 7.1, 7.8], "range": [2.9, 2.3, 2.0], "range_without_RPBE": [0.9, 0.7, 0.6]}}}, "in_rev-vdW-DF2": {"apart": {"cyclo[CH(SiH2)CHCHCHCH]*": "Si to 2 Ir; H to 1 Ir; C to 1 Si (×2); C to 1 Ir", "(Cp)*": "C to 1 Ir; C to 1 Si (×2)", "SiH2*": "Si to 2 Ir"}, "along_the_path": {"before": {"eV_against_the_top_on_the_structures_mesh": -0.6, "parting_Si1–C4_Å": 1.91, "bonded": "Si to 2 Ir; C to 1 Si (×2); C to 1 Ir (×2)"}, "top": {"eV_against_the_top_on_the_structures_mesh": 0.0, "parting_Si1–C4_Å": 1.94, "bonded": "Si to 2 Ir; C to 1 Si (×2); C to 1 Ir"}, "after": {"eV_against_the_top_on_the_structures_mesh": -0.3, "parting_Si1–C4_Å": 2.92, "bonded": "Si to 2 Ir; C to 1 Si (×2); C to 1 Ir"}}, "at_the_top": {"bonds_to_the_slab_Å": {"Si1–Ir(s)": [2.39, 2.81], "C6–Si(s)": [1.94], "C8–Ir(s)": [2.23], "C10–Si(s)": [2.39]}, "own_bonds_Å": {"Si1–H2": 1.5, "Si1–H3": 1.52, "Si1–C4": 1.94, "C4–C6": 1.56, "C6–C8": 1.54, "C8–C10": 1.46, "C4–C12": 1.5, "C10–C12": 1.38}, "bader_charge_e": -0.27, "bader_charges_e": {"Si1": 2.27, "C4": -0.56, "C6": -0.58, "C8": -0.1, "C10": -0.13, "C12": -0.14}, "work_function_eV": {"clean": 4.95, "with_it": 4.46}, "d_band_centre_of_the_bonded_atoms_when_clean_eV": -2.12, "largest_move_of_a_slab_atom_Å": 0.29, "wavenumbers_cm-1": "76i 125 145 158 263 296 309 332 452 505 559 623 674 723 750 777 794 821 863 870 910 918 977 995 1012 1026 1071 1150 1205 1241 1321 1449 1983 2083 2926 2971 3026 3075 3099", "structure_Å": "Si1 0.00 0.00 1.40; H2 1.18 0.80 1.89; H3 0.22 -1.45 1.82; C4 -1.49 0.59 2.49; H5 -1.27 0.29 3.53; C6 -2.85 0.04 1.96; H7 -3.40 -0.55 2.71; C8 -3.63 1.28 1.48; H9 -4.71 1.30 1.63; C10 -2.87 2.44 1.90; H11 -3.25 3.47 1.83; C12 -1.62 2.08 2.39; H13 -0.88 2.78 2.78; Ir(s) -0.78 0.39 -0.82; Ir(s) 1.26 -1.52 -0.58; Si(s) -2.75 -0.79 0.20; Ir(s) -3.51 1.34 -0.75; Si(s) -1.42 2.58 0.00"}}, "run_times": ["a search for a fragment's poses with the learned potential PET-MAD (109 atoms): 583 s on 16 vCPUs (AMD EPYC).", "a search for a step's saddles with the learned potential PET-MAD (109 atoms): 937 s on 16 vCPUs (Intel Xeon).", "rev-vdW-DF2 search for a saddle and its ends in our DFT code, with the learned potential PET-MAD choosing the steps (109 atoms): 1,197 s on 16 vCPUs (Intel Xeon).", "rev-vdW-DF2 relaxation of a slab in our DFT code (96 atoms): 55 s on 16 vCPUs (AMD EPYC).", "rev-vdW-DF2 single point on a slab in our DFT code, with a search for lower electronic states, 3 runs (96 to 109 atoms): 29 to 313 s each on 16 vCPUs (AMD EPYC).", "r²SCAN+rVV10 single point on a slab in our DFT code, with a search for lower electronic states, 2 runs (96 to 109 atoms): 116 to 429 s each on 16 vCPUs (AMD EPYC, Intel Xeon).", "optB88-vdW single point on a slab in our DFT code, with a search for lower electronic states, 2 runs (96 to 109 atoms): 31 to 48 s each on 16 vCPUs (AMD EPYC).", "RPBE single point on a slab in our DFT code, with a search for lower electronic states, 2 runs (96 to 109 atoms): 21 to 316 s each on 16 vCPUs (AMD EPYC, Intel Xeon).", "searches for saddles and their ends with a learned potential, and not DFT (109 atoms): 20 s on one shared H100.", "rev-vdW-DF2 force constants of an adsorbate by finite differences in our DFT code, 3 runs (109 atoms): 632 to 1,122 s each on 16 vCPUs (AMD EPYC)."]}